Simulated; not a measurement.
{"formula": "Ta2VMn", "space_group": "P4/mmm", "property": "Bader charges", "method": {"name": "r²SCAN, with Bader's analysis of the density", "program": "our DFT code", "known_error": "In our tests on over 100 crystals, our DFT code's and VASP's mean charges of an element differed by 0.01 e in the median, and by about 0.3 e at most, in perchlorates, where our DFT code's match a calculation with all the electrons."}, "notes": ["A Bader charge is not an oxidation state: in a salt it's usually smaller, and in an alloy it also counts how the atoms share the space.", "Our own script averages the atoms' charges, and gives any maximum of the density on a bond between two like atoms of a non-metal or metalloid to those atoms.", "Electrons between the atoms, as in an electride, count as an atom's unless the density has a maximum there.", "The values leave out spin–orbit coupling.", "The remaining notes are on the crystal's structure and ground state.", "r²SCAN can give a metal moments that are too large, or that the real one lacks, and can choose the wrong order."], "structure": {"cell": {"a": 4.378, "c": 3.113}, "sites": [["Ta", "2e", 0, 0.5, 0.5], ["V", "1a", 0, 0, 0], ["Mn", "1c", 0.5, 0.5, 0]], "relaxed_in": "r²SCAN", "starting_structure": "a calculated one from the Alexandria database"}, "values": {"mean_charges_e": {"Ta": 0.24, "V": 0.32, "Mn": -0.8}, "mean_basin_volumes_Å3": {"Ta": 16.6, "V": 11.8, "Mn": 14.7}}, "ground_state": {"method": "r²SCAN", "program": "our DFT code", "energy_above_hull_meV_per_atom": 106, "magnetic_order": "antiferromagnetic"}, "run_times": {"this_property": ["Our DFT code, r²SCAN single point with Bader charges (8 atoms, 720 k-points, spin-polarised): 89 s on 4 vCPUs (Intel Xeon)."]}}